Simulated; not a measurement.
{"formula": "ScTi2Rh3", "space_group": "P4/mmm", "property": "relaxed structure and formation energy", "method": {"name": "r²SCAN", "program": "dft", "known_error": "On alloys and other crystals with few anions or none in our tests, it missed measured formation enthalpies by 0.05 eV per atom and volumes by 1.5% on average. Its competing phases and elements may have used any of our builds. Put on one zero, their energies agreed within 0.13 meV per atom in nine of ten, but about one magnetic run in fifty ended in another state."}, "notes": ["A learned potential took the relaxation's first steps, and DFT finished it. No distortion of lower symmetry was looked for, except any that an order of spins or orbitals brings, so the crystal may be unstable against one.", "The hull is built from a list of measured and predicted phases of these elements, in the same method. Most of those were relaxed by a learned potential and then loosely by DFT, which in a few left the potential's cell as it was.", "In our tests the cohesive energies of 22 transition metals missed by 0.4 eV per atom on average, and a compound carries its elements' errors in proportion.", "The states at the Fermi level are averaged over about 0.1 eV.", "A label such as Rh1 counts that element's sites, in the structure's order.", "The formation energy is relative to hcp Sc (ferromagnetic in r²SCAN, unlike the real metal; the moments lower that metal by about 40 meV per Sc atom), ω-Ti (lower in r²SCAN than its usual form) and fcc Rh.", "Our list of phases has no other structure of this formula, so none was compared."], "structure": {"cell": {"a": 3.038, "c": 10.027}, "sites": [["Sc", "1a", 0, 0, 0], ["Ti", "2g", 0, 0, 0.3381], ["Rh", "1d", 0.5, 0.5, 0.5], ["Rh", "2h", 0.5, 0.5, 0.1882]], "relaxed_in": "r²SCAN", "before_relaxation": {"source": "a calculated one from the Alexandria database", "space_group": "P4/mmm", "cell": {"a": 3.065, "c": 10.051}, "sites": [["Sc", "1a", 0, 0, 0], ["Ti", "2g", 0, 0, 0.3385], ["Rh", "1d", 0.5, 0.5, 0.5], ["Rh", "2h", 0.5, 0.5, 0.1846]]}}, "values": {"formation_energy_eV_per_atom": -0.88, "energy_above_hull_meV_per_atom": 21, "cohesive_energy_eV_per_atom": 5.83, "band_gap_eV": 0.0, "states_at_fermi_level_per_eV_per_atom": 0.85, "unenhanced_sommerfeld_coefficient_mJ_per_K2_per_mol_of_atoms": 2.0, "density_g_per_cm3": 8.07, "volume_Å3_per_atom": 15.42, "magnetic_order": "none", "dimensions_of_bonding": 3, "is_polar": false, "nearest_neighbours_Å": {"Ti–Rh": 2.62, "Sc–Rh": 2.86}, "neighbours": {"Sc": "8 Rh at 2.86 Å, 4 Sc at 3.04 Å and 2 Ti at 3.39 Å", "Ti": "8 Rh (4 at 2.62 and 4 at 2.69 Å), 5 Ti (4 at 3.04 and 1 at 3.25 Å) and 1 Sc at 3.39 Å", "Rh1": "8 Ti at 2.69 Å and 6 Rh (4 at 3.04 and 2 at 3.13 Å)", "Rh2": "4 Ti at 2.62 Å, 4 Sc at 2.86 Å and 5 Rh (4 at 3.04 and 1 at 3.13 Å)"}, "lowest_mixture_of_other_formulas": [{"formula": "TiRh", "space_group": "Cmcm", "share_of_atoms": 0.667, "formation_energy_eV_per_atom": -0.814, "structure_is_by_analogy": true}, {"formula": "ScRh", "space_group": "Pm-3m", "share_of_atoms": 0.333, "formation_energy_eV_per_atom": -1.075, "structure_is_from": "the Materials Project"}], "energy_above_that_mixture_meV_per_atom": 21}, "notes_on_the_results": {"notes": ["The relaxed crystal is itself among the listed phases, one from Alexandria.", "No lower state came from starting with parallel or opposed spins. The first, coarse run had moments, which died in the relaxation."]}, "run_times": {"relaxation_and_ground_state": ["The learned potential PET-MAD, first guess at the structure, which DFT may not use (6 atoms): 14 s on 4 vCPUs (AMD EPYC).", "r²SCAN single point, 13 runs: from 6 s (6 atoms, 384 k-points, light settings) to 29 s (12 atoms, 200 k-points, spin-polarised, light settings) on 4 vCPUs (AMD EPYC), summing to 2.8 min.", "r²SCAN relaxation, 3 runs (6 atoms): from 10 s (972 k-points, 5 steps) to 12 s (392 k-points, spin-polarised, 7 steps) on 16 vCPUs (AMD EPYC), summing to 33 s.", "r²SCAN single point with band energies (6 atoms, 486 k-points, bands at 234 k-points): 16 s on 4 vCPUs (AMD EPYC).", "Together these used 22 vCPU-minutes."]}}